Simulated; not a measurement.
{"formula": "Ni2Pt6Au", "space_group": "C2/m", "property": "Mössbauer parameters", "of": {"nucleus": "197Au"}, "method": {"name": "r²SCAN", "program": "dft", "known_error": "Those of linear gold(I) were 11 to 38% too small, and those of square-planar gold(III) up to 1.9 mm/s off, most of all where the measured one is near zero. These runs use the DFT code's usual PAW data, as the ground state did."}, "notes": ["The hyperfine field rests on the calculated magnetic order, leaves out its orbital and dipolar parts, which can be as large, and isn't given as a value. It has hardly been tested at this nucleus, and may be several times off.", "Spin–orbit coupling is left out, which can move the gradients at and beside Pt and Au. In our tests it moved some heavy elements' by next to nothing, and Bi's in Bi₂Se₃ by over half.", "The gradients are those of the magnetic state, whose order, uneven filling of the orbitals or slight distortion can give a site a gradient or an asymmetry that the structure's symmetry forbids.", "Where the asymmetry is near 1, the signs and Vzz's axis say little.", "The remaining notes are on the crystal's structure and ground state.", "r²SCAN can give a metal moments that are too large, or that the real one lacks, and can choose the wrong order."], "values": {"sites": {"Au": {"isomer_shift_mm_per_s": null, "quadrupole_splitting_mm_per_s": -1.28, "Vzz_1e21_V_per_m2": -10.9, "asymmetry": 0.82, "Vzz_axis": "at 37° to its shortest bond (to Pt)", "contact_hyperfine_field_T": null}}}, "structure": {"cell": {"a": 13.68, "b": 2.753, "c": 9.349, "beta": 130.73}, "sites": [["Ni", "4i", 0.3319, 0, 0.6605], ["Pt", "4i", 0.0278, 0, 0.7328], ["Pt", "4i", 0.2961, 0, 0.9241], ["Pt", "4i", 0.3578, 0, 0.4073], ["Au", "2a", 0, 0, 0]], "relaxed_in": "r²SCAN", "starting_structure": "a calculated one from the Alexandria database"}, "ground_state": {"method": "r²SCAN", "program": "dft", "energy_above_hull_meV_per_atom": 55, "magnetic_order": "antiferromagnetic"}, "notes_on_the_results": {"notes": ["The parameters are for atoms at rest. Velocities are for the γ ray of 77.3 keV. The splitting has the sign of eQVzz, for the ground level's tabulated quadrupole moment Q of +547 mb (Stone, IAEA, INDC(NDS)-0833, 2021).", "At Au the isomer shift comes out as +0.29 mm/s.", "At Au the calculation gives a contact hyperfine field of size 2.5 T.", "By Löwdin's projections in the DFT code, Au's d orbitals hold 9.71 electrons, and dxy + dx²−y² − (dxz + dyz)/2 − dz² is +0.03, with z along the axis of Vzz. These counts move charge from anions to cations, so they compare only between sites with like neighbours, and to about 0.03 electron. A positive imbalance makes Vzz more positive, but uneven p orbitals, which aren't counted, often outweigh it.", "The isomer shift is against a source in Pt, from the density at the nucleus by a straight line that is fitted to the measured shifts of 12 sites. It misses those by nearly a fifth of their range, so the shift isn't given as a value."]}, "run_times": {"this_property": ["r²SCAN single point with electric field gradients (18 atoms, 768 k-points, spin-polarised): 1.9 min on 16 vCPUs (Intel Xeon).", "r²SCAN single point with electric field gradients on a coarser k-mesh as a check (18 atoms, 360 k-points, spin-polarised): 3.0 min on 16 vCPUs (Intel Xeon).", "r²SCAN single point (18 atoms, 384 k-points, spin-polarised): 63 s on 16 vCPUs (AMD EPYC).", "Together these used 96 vCPU-minutes."]}}